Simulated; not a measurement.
{"material": "amorphous Al₂Hf₂O₇ on monolayer WSe₂", "family": "amorphous insulators on monolayer channels", "design": {"channel": "WSe2", "host": "Hf", "guest": "Al", "share": 0.5, "nitrogen": 0}, "what": "one periodic stack of amorphous Al₂Hf₂O₇ and monolayer WSe₂, with two interfaces", "formula": "Al24Hf24W12H8O88Se24", "method": "A stack is periodic, with one perfect trigonal prismatic sheet of 12 formula units between the two faces of a film of the insulator. The film was melted and quenched alone by the learned potential PET-MAD, with every mass set to 25 u, and four hydrogens on each face, which extra anions balance (two H₂O in an oxide). Restraints kept it within 21 Å, the anions apart, and each hydrogen on an anion near its face. That potential, with D3's dispersion, laid the sheet on the film and set the stack's height. Then r²SCAN+rVV10 relaxed its atoms for up to about eight steps at Γ, and r²SCAN at one other k-point lined up the sheet and the film's middle by the potentials at their atoms. The insulator's edges are medians over 6 cells of the glass alone, which PET-MAD quenched and r²SCAN relaxed. They are from PBE0 with 1/ε∞ of exact exchange, in one snapshot of PET-MAD's zero-point and 300 K vibrations. The sheet is cut from the 2H crystal, as r²SCAN+rVV10 relaxes that. Its edges are the free sheet's in HSE06, each moved as spin–orbit coupling moves r²SCAN's. The code is our DFT code, but for the crystal, the spin–orbit shifts and the glass's ε∞, which are VASP's.", "check_against_measurements": {"summary": "This method failed its check, against 20 barriers for holes by photoemission on MoS₂ and WS₂ of one or more layers. A change of insulator was 1.31 eV off (root mean square), where 0.5 was allowed and predicting no change gives 1.28. The values were 1.0 eV off, and the worst, one each of TiO₂ and ZnO, 2.5 eV. Three changes of channel on silica were 0.95 eV off, against 0.57. Six conduction edges by internal photoemission were from 0.4 eV too low to 1.4 eV too high. These figures are from before hydrogen was tethered to the anions in the melt. The channel's gap, which the barrier for electrons subtracts, is unchecked, as are the density, the permittivity and the bonds.", "properties": {}}, "caveats": ["The barriers rest on the dipoles of the film's faces, which the potential and the assumed amount of hydrogen set, and the standard errors leave that out. The potential feels no long-range field, and nothing keeps a film unpolarised. So a stack's barriers are for the film's middle, between faces whose own can differ by 2 eV. An insulator that is grown on a sheet may meet it quite differently, and its screening of the sheet's gap isn't included.", "A stack has a gap if r²SCAN gives it over 0.3 eV at its one k-point. The others are averaged in, and the mean is unsound if they are the majority.", "By our own rule, a cell is partly crystallised if its cations' strongest Bragg peak is over half a perfect crystal's. Glassy ones have 0.15 to 0.4 of it, and some lie between.", "The hybrid's gaps of these glasses can miss those of real films by about 2 eV either way. Silica's is 9.9 eV against a measured 8.9 (Afanas'ev and Stesmans, 2000).", "The quick quench leaves defects in some films, such as molecules of water, or silicon with under four anions."], "this_stack": {"electron_barrier_ev": 1.918, "hole_barrier_ev": 2.962, "r2scan_gap_at_one_k_point_ev": 2.26}, "mean_of_all_stacks": {"electron_barrier_ev": 1.553, "hole_barrier_ev": 3.326, "percent_with_a_gap": 100.0}, "partly_crystallised": false, "strongest_bragg_peak_of_the_cations": 0.168, "closest_pair_across_without_hydrogen": {"atoms": "Se–O", "angstrom": 2.92}, "hydrogens_on_no_anion": 0, "quench_ps": 14.7, "structure_from_learned_potential": {"lattice_angstrom": [[11.424, 0.0, 0.0], [-5.712, 9.894, 0.0], [0.0, 0.0, 25.587]], "sites_fractional": [["W", 0.1652, 0.6601, 0.0554], ["Se", 0.8298, 0.3255, 0.9902], ["Se", 0.8315, 0.3272, 0.1199], ["W", 0.3307, 0.9927, 0.0561], ["Se", 0.999, 0.6614, 0.9907], ["Se", 0.9976, 0.6598, 0.1201], ["W", 0.1638, 0.1599, 0.0545], ["Se", 0.8319, 0.8269, 0.9901], ["Se", 0.8305, 0.8266, 0.1204], ["W", 0.3315, 0.4948, 0.0543], ["Se", 0.9976, 0.1598, 0.9897], ["Se", 0.9976, 0.1604, 0.1197], ["W", 0.4982, 0.8263, 0.0554], ["Se", 0.1643, 0.4938, 0.9897], ["Se", 0.165, 0.493, 0.1199], ["W", 0.4994, 0.3268, 0.0546], ["Se", 0.1648, 0.9929, 0.9906], ["Se", 0.1642, 0.9947, 0.1204], ["W", 0.665, 0.6602, 0.055], ["Se", 0.3321, 0.3265, 0.9895], ["Se", 0.3332, 0.3288, 0.1179], ["W", 0.831, 0.993, 0.0551], ["Se", 0.4991, 0.6609, 0.9898], ["Se", 0.4978, 0.6592, 0.12], ["W", 0.6638, 0.1589, 0.0555], ["Se", 0.3317, 0.8273, 0.9906], ["Se", 0.3316, 0.8261, 0.1208], ["W", 0.8312, 0.4938, 0.0549], ["Se", 0.4961, 0.1573, 0.9911], ["Se", 0.4982, 0.1609, 0.1206], ["W", 0.9976, 0.8273, 0.0556], ["Se", 0.665, 0.4933, 0.9898], ["Se", 0.665, 0.4934, 0.1198], ["W", 0.9983, 0.327, 0.0548], ["Se", 0.6644, 0.9929, 0.9903], ["Se", 0.6648, 0.993, 0.1205], ["O", 0.0214, 0.4335, 0.4307], ["Al", 0.8123, 0.6176, 0.5071], ["O", 0.0622, 0.6797, 0.4486], ["O", 0.0949, 0.7165, 0.7478], ["O", 0.603, 0.9852, 0.4178], ["O", 0.0525, 0.0545, 0.8502], ["O", 0.5717, 0.1612, 0.5068], ["O", 0.1843, 0.6425, 0.5362], ["Hf", 0.9658, 0.3327, 0.7534], ["O", 0.7923, 0.0028, 0.3625], ["Hf", 0.0389, 0.8355, 0.6985], ["O", 0.6399, 0.3446, 0.3265], ["O", 0.9981, 0.4852, 0.796], ["O", 0.9247, 0.7573, 0.853], ["O", 0.1389, 0.8268, 0.3498], ["Al", 0.7909, 0.7846, 0.6321], ["Hf", 0.6477, 0.4692, 0.3799], ["Hf", 0.2699, 0.426, 0.6752], ["O", 0.321, 0.5665, 0.615], ["O", 0.2455, 0.2438, 0.7098], ["O", 0.435, 0.0716, 0.5955], ["O", 0.8814, 0.6907, 0.6455], ["O", 0.2379, 0.1718, 0.4226], ["O", 0.3478, 0.7428, 0.4098], ["Hf", 0.7629, 0.8297, 0.4011], ["O", 0.5083, 0.4751, 0.4415], ["O", 0.0955, 0.2924, 0.6259], ["O", 0.0839, 0.9881, 0.7567], ["O", 0.86, 0.5222, 0.3765], ["O", 0.8702, 0.0905, 0.597], ["Hf", 0.4817, 0.8323, 0.4658], ["Hf", 0.9293, 0.6141, 0.7995], ["Al", 0.2868, 0.563, 0.5477], ["O", 0.1531, 0.1055, 0.6122], ["O", 0.8517, 0.2689, 0.5132], ["Al", 0.8395, 0.9892, 0.5396], ["O", 0.5027, 0.3763, 0.2309], ["O", 0.9173, 0.1194, 0.2638], ["Hf", 0.3095, 0.8882, 0.6304], ["O", 0.9393, 0.4544, 0.5925], ["Al", 0.7123, 0.3101, 0.5317], ["O", 0.4613, 0.4327, 0.3493], ["O", 0.8467, 0.9665, 0.4687], ["Al", 0.6048, 0.9453, 0.3467], ["O", 0.7929, 0.9477, 0.7734], ["O", 0.3459, 0.2655, 0.8255], ["O", 0.5686, 0.7719, 0.3454], ["Hf", 0.9178, 0.8986, 0.8007], ["Al", 0.7548, 0.9923, 0.713], ["Al", 0.8869, 0.3871, 0.3845], ["Hf", 0.5322, 0.1534, 0.3513], ["O", 0.9652, 0.314, 0.3444], ["O", 0.0505, 0.1082, 0.5246], ["Al", 0.0843, 0.3371, 0.3973], ["Al", 0.0421, 0.0569, 0.454], ["O", 0.6793, 0.113, 0.3149], ["Hf", 0.8897, 0.2704, 0.6253], ["O", 0.6579, 0.5927, 0.5295], ["O", 0.6014, 0.7422, 0.4473], ["O", 0.262, 0.4319, 0.3975], ["O", 0.3426, 0.7726, 0.6865], ["O", 0.4477, 0.9405, 0.3303], ["Hf", 0.1946, 0.0391, 0.3558], ["O", 0.6942, 0.8566, 0.6672], ["Al", 0.0652, 0.1231, 0.2699], ["Al", 0.3619, 0.3493, 0.4091], ["O", 0.3725, 0.3389, 0.6242], ["O", 0.148, 0.4054, 0.526], ["Hf", 0.4916, 0.729, 0.6521], ["Al", 0.527, 0.5916, 0.4908], ["Al", 0.3087, 0.1713, 0.6631], ["O", 0.4315, 0.6748, 0.5132], ["O", 0.1996, 0.2255, 0.2267], ["O", 0.4749, 0.8744, 0.5999], ["Hf", 0.1837, 0.1849, 0.7863], ["Hf", 0.3602, 0.3351, 0.2818], ["O", 0.1671, 0.8865, 0.5791], ["O", 0.3736, 0.9205, 0.4995], ["O", 0.1124, 0.7061, 0.6495], ["Hf", 0.635, 0.1981, 0.7307], ["O", 0.373, 0.1574, 0.3153], ["O", 0.4216, 0.5833, 0.7061], ["Hf", 0.7894, 0.1247, 0.4528], ["O", 0.0892, 0.285, 0.7864], ["O", 0.9101, 0.1493, 0.6934], ["Al", 0.9651, 0.621, 0.6094], ["Hf", 0.225, 0.2796, 0.5581], ["O", 0.3405, 0.5012, 0.2831], ["O", 0.4024, 0.4603, 0.5391], ["Al", 0.4322, 0.1873, 0.8482], ["Al", 0.0014, 0.1031, 0.644], ["O", 0.7471, 0.2417, 0.4076], ["O", 0.5106, 0.2626, 0.4156], ["Al", 0.558, 0.2308, 0.6174], ["O", 0.1277, 0.4796, 0.7036], ["O", 0.7441, 0.4624, 0.7869], ["Al", 0.1747, 0.6536, 0.7054], ["O", 0.6239, 0.0326, 0.7101], ["O", 0.5, 0.2236, 0.6809], ["Hf", 0.3925, 0.1199, 0.471], ["O", 0.9456, 0.9329, 0.667], ["O", 0.6182, 0.3743, 0.5788], ["O", 0.6085, 0.641, 0.6211], ["Al", 0.5427, 0.4852, 0.5831], ["O", 0.8212, 0.3195, 0.691], ["O", 0.8029, 0.4583, 0.4936], ["Hf", 0.3845, 0.6024, 0.3479], ["O", 0.2468, 0.9885, 0.6786], ["Al", 0.8478, 0.1482, 0.3178], ["O", 0.6906, 0.1967, 0.5956], ["O", 0.5746, 0.28, 0.8885], ["O", 0.1152, 0.9468, 0.4892], ["Al", 0.2971, 0.8302, 0.3636], ["O", 0.3342, 0.0029, 0.4015], ["O", 0.6697, 0.9889, 0.5203], ["O", 0.3242, 0.1983, 0.5223], ["O", 0.9978, 0.1857, 0.431], ["O", 0.8393, 0.7169, 0.4519], ["O", 0.7624, 0.6764, 0.3597], ["O", 0.7815, 0.228, 0.7905], ["O", 0.8814, 0.8716, 0.5691], ["O", 0.9993, 0.936, 0.3952], ["O", 0.9636, 0.6678, 0.5435], ["O", 0.2543, 0.6695, 0.3238], ["O", 0.8869, 0.7425, 0.7542], ["O", 0.298, 0.0329, 0.8698], ["Hf", 0.0051, 0.4754, 0.5065], ["Al", 0.5567, 0.0304, 0.5595], ["O", 0.8706, 0.5072, 0.8775], ["O", 0.1714, 0.2019, 0.3247], ["Hf", 0.7225, 0.3306, 0.8399], ["O", 0.0742, 0.9742, 0.2828], ["O", 0.5374, 0.1861, 0.7962], ["Hf", 0.9648, 0.7226, 0.3942], ["Al", 0.0766, 0.9745, 0.5584], ["Hf", 0.1646, 0.8013, 0.5077], ["H", 0.5781, 0.3639, 0.239], ["H", 0.2274, 0.6545, 0.2878], ["H", 0.2038, 0.2363, 0.1893], ["H", 0.0287, 0.8852, 0.2683], ["H", 0.3111, 0.9627, 0.884], ["H", 0.942, 0.5098, 0.8983], ["H", 0.1136, 0.033, 0.8693], ["H", 0.9137, 0.7388, 0.8899]]}, "structure_after_r2scan": {"lattice_angstrom": [[11.424, 0.0, 0.0], [-5.712, 9.894, 0.0], [0.0, 0.0, 25.587]], "sites_fractional": [["W", 0.106, 0.6655, 0.0497], ["Se", 0.7715, 0.3299, 0.985], ["Se", 0.7726, 0.3325, 0.1147], ["W", 0.272, 0.999, 0.0507], ["Se", 0.9394, 0.6671, 0.9851], ["Se", 0.9386, 0.6651, 0.1148], ["W", 0.1049, 0.1649, 0.0491], ["Se", 0.7733, 0.8329, 0.9842], ["Se", 0.7712, 0.8319, 0.1147], ["W", 0.2727, 0.5009, 0.0485], ["Se", 0.9391, 0.1656, 0.9838], ["Se", 0.9396, 0.1656, 0.115], ["W", 0.44, 0.8325, 0.0495], ["Se", 0.1049, 0.4992, 0.9837], ["Se", 0.1066, 0.4991, 0.1147], ["W", 0.4411, 0.3324, 0.0491], ["Se", 0.1064, 0.9984, 0.9846], ["Se", 0.1048, 0.9994, 0.1154], ["W", 0.6058, 0.6648, 0.0489], ["Se", 0.273, 0.3321, 0.9838], ["Se", 0.2739, 0.3346, 0.1125], ["W", 0.7728, 0.9996, 0.0495], ["Se", 0.4401, 0.6668, 0.9836], ["Se", 0.4395, 0.6652, 0.1144], ["W", 0.6045, 0.1645, 0.0501], ["Se", 0.2728, 0.8334, 0.9848], ["Se", 0.2729, 0.8315, 0.1152], ["W", 0.7717, 0.4988, 0.0491], ["Se", 0.4372, 0.1631, 0.9852], ["Se", 0.4392, 0.1665, 0.1158], ["W", 0.9392, 0.8332, 0.05], ["Se", 0.6061, 0.4983, 0.9832], ["Se", 0.6064, 0.4994, 0.1145], ["W", 0.9399, 0.332, 0.0496], ["Se", 0.6059, 0.9996, 0.9842], ["Se", 0.606, 0.9985, 0.1151], ["O", 0.0359, 0.4313, 0.4312], ["Al", 0.8256, 0.6177, 0.5091], ["O", 0.072, 0.6737, 0.452], ["O", 0.1076, 0.7158, 0.7485], ["O", 0.6164, 0.9844, 0.419], ["O", 0.065, 0.0535, 0.8512], ["O", 0.5854, 0.1599, 0.5089], ["O", 0.1978, 0.6422, 0.5384], ["Hf", 0.982, 0.3348, 0.7553], ["O", 0.8076, 0.0014, 0.3651], ["Hf", 0.0519, 0.8351, 0.7005], ["O", 0.6556, 0.3405, 0.3292], ["O", 0.0193, 0.4894, 0.797], ["O", 0.9365, 0.7528, 0.8541], ["O", 0.1544, 0.8226, 0.3528], ["Al", 0.8051, 0.7847, 0.6339], ["Hf", 0.662, 0.4637, 0.3826], ["Hf", 0.2835, 0.4253, 0.6769], ["O", 0.3355, 0.566, 0.6168], ["O", 0.2543, 0.2394, 0.7104], ["O", 0.4492, 0.0713, 0.5976], ["O", 0.895, 0.69, 0.6475], ["O", 0.2554, 0.1707, 0.4243], ["O", 0.361, 0.7402, 0.4124], ["Hf", 0.7764, 0.826, 0.403], ["O", 0.5213, 0.476, 0.4431], ["O", 0.1103, 0.2927, 0.6269], ["O", 0.095, 0.9851, 0.7583], ["O", 0.8754, 0.5198, 0.3782], ["O", 0.8855, 0.0908, 0.5985], ["Hf", 0.4952, 0.8321, 0.4676], ["Hf", 0.9413, 0.6114, 0.8002], ["Al", 0.3003, 0.5626, 0.5495], ["O", 0.1679, 0.1059, 0.6134], ["O", 0.8658, 0.2697, 0.5137], ["Al", 0.8539, 0.9887, 0.5414], ["O", 0.5205, 0.3724, 0.2324], ["O", 0.9336, 0.1127, 0.2656], ["Hf", 0.3236, 0.8875, 0.6324], ["O", 0.9518, 0.4537, 0.5935], ["Al", 0.7271, 0.3097, 0.5329], ["O", 0.476, 0.4273, 0.3511], ["O", 0.8612, 0.9653, 0.4706], ["Al", 0.6199, 0.9419, 0.3481], ["O", 0.8089, 0.9498, 0.7748], ["O", 0.3617, 0.2685, 0.8231], ["O", 0.5853, 0.7689, 0.3475], ["Hf", 0.929, 0.8954, 0.8027], ["Al", 0.7703, 0.9942, 0.7144], ["Al", 0.9012, 0.3839, 0.3848], ["Hf", 0.5494, 0.1496, 0.3546], ["O", 0.9792, 0.3097, 0.3454], ["O", 0.065, 0.107, 0.5259], ["Al", 0.0986, 0.3344, 0.3982], ["Al", 0.0557, 0.0543, 0.4553], ["O", 0.6954, 0.1096, 0.3164], ["Hf", 0.9051, 0.2712, 0.6268], ["O", 0.6711, 0.5924, 0.5314], ["O", 0.6162, 0.7426, 0.4498], ["O", 0.2761, 0.429, 0.3983], ["O", 0.3561, 0.7723, 0.6886], ["O", 0.463, 0.9373, 0.3325], ["Hf", 0.2112, 0.036, 0.3576], ["O", 0.7082, 0.8565, 0.6693], ["Al", 0.0825, 0.118, 0.271], ["Al", 0.3768, 0.3477, 0.4109], ["O", 0.3869, 0.3391, 0.6259], ["O", 0.1621, 0.4054, 0.5271], ["Hf", 0.5051, 0.7277, 0.6544], ["Al", 0.5403, 0.592, 0.4928], ["Al", 0.322, 0.1703, 0.6641], ["O", 0.4453, 0.6753, 0.5153], ["O", 0.2179, 0.217, 0.2277], ["O", 0.4894, 0.8745, 0.6015], ["Hf", 0.1947, 0.1823, 0.7874], ["Hf", 0.3775, 0.3285, 0.283], ["O", 0.1812, 0.8868, 0.5808], ["O", 0.3864, 0.9188, 0.5017], ["O", 0.127, 0.7048, 0.6503], ["Hf", 0.6527, 0.2023, 0.7327], ["O", 0.3898, 0.1549, 0.3178], ["O", 0.4341, 0.5822, 0.7082], ["Hf", 0.8038, 0.1227, 0.4538], ["O", 0.1049, 0.2865, 0.788], ["O", 0.9259, 0.1503, 0.695], ["Al", 0.9783, 0.62, 0.6111], ["Hf", 0.2387, 0.2797, 0.5591], ["O", 0.3598, 0.497, 0.284], ["O", 0.416, 0.4605, 0.541], ["Al", 0.4446, 0.1885, 0.8474], ["Al", 0.0173, 0.1039, 0.6459], ["O", 0.7614, 0.2406, 0.4092], ["O", 0.5272, 0.262, 0.4186], ["Al", 0.5726, 0.2308, 0.619], ["O", 0.1411, 0.4788, 0.7041], ["O", 0.7587, 0.4551, 0.7876], ["Al", 0.188, 0.6526, 0.7067], ["O", 0.6413, 0.0371, 0.7116], ["O", 0.5155, 0.2242, 0.6826], ["Hf", 0.405, 0.1179, 0.4731], ["O", 0.9601, 0.9331, 0.668], ["O", 0.6331, 0.3747, 0.5806], ["O", 0.6221, 0.6406, 0.6229], ["Al", 0.5561, 0.4844, 0.5848], ["O", 0.8389, 0.3219, 0.6928], ["O", 0.8158, 0.4585, 0.4949], ["Hf", 0.4023, 0.5966, 0.3485], ["O", 0.2612, 0.989, 0.6802], ["Al", 0.8635, 0.1433, 0.3189], ["O", 0.7054, 0.1964, 0.5973], ["O", 0.5841, 0.2838, 0.8884], ["O", 0.1318, 0.9472, 0.4903], ["Al", 0.3123, 0.8253, 0.365], ["O", 0.3511, 0.0014, 0.4034], ["O", 0.6848, 0.9894, 0.5218], ["O", 0.3388, 0.1986, 0.524], ["O", 0.013, 0.1838, 0.4324], ["O", 0.8546, 0.7175, 0.4541], ["O", 0.7773, 0.673, 0.3625], ["O", 0.7984, 0.2292, 0.7924], ["O", 0.8958, 0.8709, 0.5707], ["O", 0.0152, 0.9346, 0.3971], ["O", 0.9765, 0.6682, 0.5457], ["O", 0.2737, 0.6664, 0.3247], ["O", 0.8984, 0.7404, 0.7557], ["O", 0.3061, 0.0352, 0.8678], ["Hf", 0.0196, 0.477, 0.5064], ["Al", 0.5717, 0.0307, 0.5616], ["O", 0.8924, 0.5038, 0.8777], ["O", 0.1878, 0.198, 0.3261], ["Hf", 0.7355, 0.3271, 0.8429], ["O", 0.0923, 0.97, 0.2849], ["O", 0.5525, 0.1819, 0.7983], ["Hf", 0.9784, 0.7194, 0.3963], ["Al", 0.0913, 0.9746, 0.5598], ["Hf", 0.1778, 0.8001, 0.51], ["H", 0.5927, 0.3526, 0.2352], ["H", 0.2435, 0.6493, 0.289], ["H", 0.2207, 0.2443, 0.1917], ["H", 0.0492, 0.8807, 0.2706], ["H", 0.3145, 0.9604, 0.8801], ["H", 0.9702, 0.4989, 0.8895], ["H", 0.1284, 0.0345, 0.8701], ["H", 0.9325, 0.7362, 0.8912]]}, "definitions": "The barrier for holes is the channel's valence edge less the insulator's, and that for electrons is the insulator's conduction edge less the channel's. By our own rule, the glass's valence edge passes over one filled level for every 20 anions, which in oxides usually puts it 0.2 to 0.7 eV under the highest, and with nitrogen can put it further. Its conduction edge passes over up to as many empty levels that are spread over fewer than ten atoms.", "run_times": ["r²SCAN and HSE06 on the channel in our DFT code, 2 runs (3 to 12 atoms): 24 to 45 s each on 16 vCPUs (AMD EPYC, Intel Xeon).", "melt, quench and vibrations of the glass with PET-MAD, 6 runs (110 atoms): 1,183 to 3,055 s each on 4 vCPUs (AMD EPYC, Intel Xeon).", "r²SCAN relaxation of the glass in our DFT code, 6 runs (110 atoms): 103 to 421 s each on 16 vCPUs (AMD EPYC, Intel Xeon).", "levels of the glass in our DFT code, once with HSE06 and twice with dielectric-dependent PBE0, 6 runs (110 atoms): 289 to 497 s each on 16 vCPUs (AMD EPYC).", "melt and quench of the film with PET-MAD, 16 runs (144 atoms): 2,312 to 3,103 s each on 4 vCPUs (AMD EPYC).", "relaxation of the sheet on the film with PET-MAD and D3, 16 runs (180 atoms): 333 to 708 s each on 4 vCPUs (AMD EPYC, Intel Xeon).", "r²SCAN+rVV10 relaxation of the stack in our DFT code, 16 runs (180 atoms): 97 to 566 s each on 16 vCPUs (AMD EPYC, Intel Xeon)."]}